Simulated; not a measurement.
{"molecule": "Mg(OH)(OMe)", "what": "The cross section and rate for the ionisation of hydroxo(methoxo)magnesium by electrons, with its polarisability, in the gas", "formula": "CH4MgO2", "ligands": {"OH": "hydroxo", "OMe": "methoxo"}, "about": "Each species is calculated as one molecule in vacuum, in its lowest form found. Molecules are chosen to fill series, and some have never been made.", "series": ["The ions of M(OH)(OMe), in the gas", "The ions of Mg(OMe)X, in the gas", "The ions of Mg(OH)X, in the gas", "The ions of Mg(OH)₂₋ₙ(OMe)ₙ, in the gas"], "method": {"structure": "The lowest form found of the neutral, a singlet, from starts that the learned potential OrbMol-v2 proposed. It was relaxed in ωB97X-D3(BJ), in PySCF.", "cross_section": "The binary-encounter-Bethe (BEB) model of Kim and Rudd (Phys. Rev. A 50, 3954), a formula with no fitted constant, on the binding and kinetic energies of Hartree–Fock orbitals from PySCF 2.15.1. Those are in def2-TZVP. The level with the largest share (99%) of the orbital that ωB97X-D3(BJ)'s ion lacks is moved to ωB97M-V's vertical ionisation energy, as is any that lies above that, and the others keep Hartree–Fock's energies, which are often too deep. The rates depend strongly on those levels, so they're rougher than the peak. It's the total over all the ions that a collision gives, but leaves out excitation followed by autoionisation. Orbitals of like energies are listed together. Atoms beyond Ne have that basis uncontracted, and SBKJC core potentials, after Huo and Kim (Chem. Phys. Lett. 319, 576). Ionisation from those cores is left out.", "on_G₀W₀'s_levels": "The same sum, on ωB97X-D3(BJ)'s orbitals in that basis, with their binding energies from PySCF's G₀W₀ (density-fitted, by analytic continuation), and with no level moved. Each estimates a band of the photoelectron spectrum, without spin–orbit coupling, though beyond about 20 eV a real band often breaks up into satellites. Levels that DFT puts deeper than 40 eV only keep DFT's energies, and are marked so. A level's make-up is Löwdin's, in the free atoms' orbitals.", "dipole_and_polarisability": "ωB97M-V without its VV10 term, in PySCF, with all electrons in x2c-TZVPPall and diffuse functions. The polarisability is the electronic part alone, from the dipole in small static fields."}, "checks_against_measurements": ["On 13 measured peak cross sections of main-group molecules (etchants, CO2 and halides of Si, Ga, Ge and Sn), BEB on Hartree–Fock's levels is off by a mean of 1.54 Å² (20.6%), and it misses the limits that were set beforehand (20% in values, 50% in their differences, and 85% of those with the right sign). Its mean signed error is -9.8%, and its largest is 3.71 Å². Its differences between related molecules are 38% off, and 10 of the 11 that are clearly not zero have the right sign. On those 13, BEB on G₀W₀'s levels is off by 22.7%, and misses the limits too. On 7 more (alcohols, oxides of nitrogen and C2H2), which are too few to judge, the two are off by 12.5% and 20.6%, or 16.1% and 19.5% with a rough value for SiMe4.", "The rates, and the cross sections away from the peak, aren't checked.", "On 240 measured photoelectron bands up to 20 eV, of 50 small closed-shell molecules with no metal (matched in order), G₀W₀ is off by a mean of 0.24 eV (1.6%) and at most 1.0 eV, which passes the limit of 3% that was set beforehand. On 58 measured first bands of closed shells, many with heavy atoms, G₀W₀ is off by a mean of 0.15 eV (1.3%) and at most 0.5 eV, which passes the limit of 3% that was set beforehand. Radicals' aren't checked.", "On 16 measured polarisabilities (of hydrides, halides, three metallocenes and OsO4), ωB97M-V is off by a mean of 0.31 Å³ (3.6%), which passes the limit of 6% that was set beforehand, as do its trends. It had no case like this one, so this counts as unchecked."], "vertical_ionisation_energy_eV": {"ωB97M-V": 9.69, "PBE0-D3(BJ)": 9.37, "r²SCAN-D4": 9.05, "B2GP-PLYP-D3(BJ)": 9.79, "CCSD(T)": 9.85}, "Hartree–Fock_orbitals_[binding_eV,kinetic_eV,electrons]": [[10.9, 50.7, 4, "moved to the ionisation energy"], [12.2, 55.5, 4], [15.9, 32.8, 2], [15.9, 41.5, 4], [17.2, 50.0, 2], [23.9, 42.2, 2], [33.8, 72.7, 2], [34.6, 69.6, 2], [306.0, 436.0, 2], [557.5, 794.4, 4]], "BEB_cross_section_Å²": {"10 eV": 0.0627, "12 eV": 0.498, "15 eV": 1.44, "20 eV": 3.29, "30 eV": 6.04, "50 eV": 8.43, "70 eV": 9.06, "100 eV": 8.96, "200 eV": 7.31, "500 eV": 4.39, "1000 eV": 2.68}, "its_peak": {"eV": 80, "Å²": 9.1}, "BEB_rate_coefficient_for_Maxwellian_electrons_m³_per_s": {"kT = 2 eV": {"value": 2.6e-16, "with_the_methods'_highest_and_lowest_ionisation_energies": [2.4e-16, 3.7e-16]}, "kT = 3 eV": {"value": 2e-15, "with_the_methods'_highest_and_lowest_ionisation_energies": [1.9e-15, 2.5e-15]}, "kT = 5 eV": {"value": 1.2e-14, "with_the_methods'_highest_and_lowest_ionisation_energies": [1.2e-14, 1.4e-14]}, "kT = 10 eV": {"value": 6.2e-14, "with_the_methods'_highest_and_lowest_ionisation_energies": [6.1e-14, 6.7e-14]}}, "on_G₀W₀'s_levels": {"G₀W₀_levels_[binding_eV,kinetic_eV,electrons,make-up]": [[10.0, 53.1, 4, "76% O 2p"], [11.1, 55.9, 4, "98% O 2p"], [14.9, 32.6, 4, "49% C 2p, 25% H 1s"], [14.9, 50.0, 2, "60% O 2p, 21% C 2p"], [16.2, 50.9, 2, "74% O 2p"], [21.5, 44.2, 2, "34% C 2s, 31% H 1s"], [29.5, 71.6, 4, "72% O 2s"], [280.0, 435.6, 2, "99% C 1s", "DFT's"], [521.2, 793.9, 4, "100% O 1s", "DFT's"]], "BEB_cross_section_Å²": {"10 eV": 0.00896, "12 eV": 0.538, "15 eV": 1.56, "20 eV": 3.71, "30 eV": 6.65, "50 eV": 9.18, "70 eV": 9.8, "100 eV": 9.65, "200 eV": 7.83, "500 eV": 4.68, "1000 eV": 2.86}, "its_peak": {"eV": 78, "Å²": 9.84}, "BEB_rate_coefficient_for_Maxwellian_electrons_m³_per_s": {"kT = 2 eV": 2.7e-16, "kT = 3 eV": 2.1e-15, "kT = 5 eV": 1.4e-14, "kT = 10 eV": 6.8e-14}, "agreement": "Its first level, at 9.95 eV, is 3% above ωB97M-V's vertical ionisation energy. Its peak is 8% above that on Hartree–Fock's levels, and its rate at kT = 3 eV is 9% above theirs."}, "in_ωB97M-V": {"dipole_moment_D": 0.53, "mean_polarisability_Å³": 6.27}, "atoms_in_ωB97X-D3(BJ)_Å": "Mg 0.000 0.000 0.000; O 0.199 1.047 -1.407; H 0.516 1.698 -2.018; C -0.498 -1.927 2.435; O -0.241 -1.065 1.382; H 0.320 -2.648 2.573; H -1.419 -2.504 2.269; H -0.618 -1.382 3.381", "run_times": ["ωB97X-D3(BJ) relaxations of a neutral species, with its vibrations, and its single points in four functionals and with spin–orbit coupling, and its ions at that structure, its Hartree–Fock orbitals and its dipole in small fields, in PySCF (8 atoms): 260 s on 4 vCPUs (AMD EPYC).", "ωB97X-D3(BJ) single points of a neutral and its cation, with the neutral's Hartree–Fock orbitals and G0W0 levels, in PySCF (8 atoms): 23 s on 4 vCPUs (Intel Xeon)."]}